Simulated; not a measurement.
{"formula": "Hf3Pt12Zn", "space_group": "P4/mmm", "property": "optical response and colour of a metal", "method": {"name": "r²SCAN", "program": "dft", "known_error": "In our tests on 21 metals, its reflectance near 633 nm missed the measured one by 4 percentage points in the median, but by 19 to 28 in copper, TiN and AuAl₂, and in an earlier test by 38 in VN."}, "notes": ["The spectrum is that of independent particles, without local fields or spin–orbit coupling. The free electrons' damping isn't calculated, but taken as 0.1 eV. The transitions between bands are smeared by 0.1 eV, and their lifetimes, which would smooth peaks and dips, are left out.", "A reflectance is a flat surface's at normal incidence, and the colour is that of its mirror reflection in daylight. They and ε are means over polarisations. The film is free-standing and has that mean ε, and the sunlight is AM1.5G. The sphere is far smaller than the wavelength, and a value for a range is a mean over photon energy. The dip is the lowest clear local minimum from 390 to 750 nm, and its place is only rough.", "The lowest plasmon is taken as the first energy at which ε₁ rises through zero with an ε₂ under 2, or under 5 if that zero is sharp."], "structure": {"cell": {"a": 3.989, "c": 15.84}, "sites": [["Hf", "1a", 0, 0, 0], ["Hf", "2g", 0, 0, 0.2572], ["Pt", "1c", 0.5, 0.5, 0], ["Pt", "1d", 0.5, 0.5, 0.5], ["Pt", "2h", 0.5, 0.5, 0.2522], ["Pt", "4i", 0, 0.5, 0.1265], ["Pt", "4i", 0, 0.5, 0.3786], ["Zn", "1b", 0, 0, 0.5]], "relaxed_in": "r²SCAN", "starting_structure": "a calculated one from the Alexandria database"}, "values": {"unscreened_plasma_energy_of_free_electrons_eV": 2.95, "least_unscreened_plasma_energy_over_polarisations_eV": 2.47, "polarisation_of_plasmon_and_onset": "across c", "lowest_plasmon_eV": null, "interband_onset_eV": null, "reflectance_percent": {"450 nm": 58, "550 nm": 58, "633 nm": 61, "650 nm": 60}, "permittivity_at_633_nm": {"ε1": 19, "ε2": 43}, "dip_in_reflectance": {"wavelength_nm": 530, "reflectance_percent": 57}, "interband_ε2": {"0.5 eV": 33, "0.75 eV": 18, "1 eV": 18, "1.25 eV": 21, "1.5 eV": 25, "2 eV": 43, "3 eV": 26, "5 eV": 9.9}, "colour_CIELAB": {"L*": 81, "a*": 3, "b*": 0, "C*": 3}, "sunlight_absorbed_by_an_opaque_piece_percent": 44, "daylight_through_a_10_nm_film_percent": 12, "width_of_hyperbolic_range_eV": 0.0, "absorption_of_a_small_sphere_in_water_um2_per_um3": {"400 to 700 nm": 7.9, "700 to 1350 nm": 2.6}, "mean_interband_ε2_from_800_to_2500_nm": 21}, "ground_state": {"method": "r²SCAN", "program": "dft", "energy_above_hull_meV_per_atom": 0, "magnetic_order": "none"}, "notes_on_the_results": {"notes": ["The free electrons' plasma energy is 2.95 eV (3.2 across c and 2.5 along c). The plasmon is given for light polarised across c, where the crystal conducts best. That polarisation's ε₁ first rises through zero at 0.66 eV, but with an ε₂ of 22 that is too damped to count as a plasmon. That polarisation has no plasmon up to 24 eV.", "Up to 8 eV, the mean ε₂ of the transitions between bands has local peaks of 43 at 2.0 eV and 17 at 4.4 eV. For light polarised across c, the ε₂ of the transitions between bands is already over 1 at 0.3 eV, the lowest energy that is looked at, so no onset is given.", "At 633 nm, depending on the polarisation, it reflects 60% across c and 63% along c, a contrast of 2 points by the unrounded values.", "The absorption of a small sphere of it in water has no strong, clear peak between 0.5 and 5 eV, but rises to 51 μm² per μm³ by 5 eV. The sphere's plasmon needs ε₁ near −3.5 and a small ε₂.", "From 4.13 eV to 4.35 eV, ε₁ is negative for one polarisation and positive for another, and that is the widest of several such stretches. But to count as hyperbolic it has to be larger in size than ε₂ in both, and no such range is 0.05 eV wide. Within that stretch it comes nearest at 4.24 eV, where ε is −1.3 + 17i across c and 1.3 + 16i along c."]}, "run_times": {"this_property": ["r²SCAN single point with independent-particle optics (16 atoms, 256 k-points, 128-point k-mesh for the optics, 307 bands, k·p interpolation between the k-points): 4.5 min on 4 vCPUs (Intel Xeon)."]}}